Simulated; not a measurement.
{"formula": "C4H4Li2O6", "space_group": "P2_1/c", "property": "effective masses", "method": {"name": "r²SCAN+rVV10 without spin–orbit coupling or phonons, as the bare bands' conductivity masses, averaged over each edge's carriers at 300 K", "program": "The DFT code and BoltzTraP2 26.3.1"}, "notes": ["A carrier's mass is the harmonic mean over directions.", "The distance to the next band is the least at one k-point, among the states within 0.1 eV of the edge.", "Coordinates of k are in the reciprocal axes of the conventional cell.", "The remaining notes are on the crystal's structure and ground state.", "The gap in r²SCAN+rVV10 is typically 20 to 30% too narrow, by our tests."], "caution": "Some of these results are doubtful; see the notes after them.", "values": {"electron_mass_mₑ": 5.2, "electron_masses_by_direction_mₑ": {"along a": 2.3, "along c": 13, "along b": 16}, "electron_density_of_states_mass_mₑ": 5.8, "effective_density_of_conduction_states_at_300_K_per_cm3": 3.5e+20, "conduction_bottom_at": "zone-boundary point k = (0.5, 0, 0)", "distance_to_the_next_conduction_band_eV": 0.0, "hole_mass_mₑ": 7.6, "hole_masses_by_direction_mₑ": {"at 10° from the normal to the bc plane": 4.7, "along b": 8.3, "at 10° from c": 17}, "hole_density_of_states_mass_mₑ": 7.0, "effective_density_of_valence_states_at_300_K_per_cm3": 4.7e+20, "valence_top_at": "zone-boundary point k = (0.5, 0, 0)", "distance_to_the_next_valence_band_eV": 0.0}, "structure": {"cell": {"a": 12.058, "b": 4.973, "c": 9.207, "beta": 90.51}, "sites": [["Li", "4e", 0.0541, 0.0633, 0.3029], ["Li", "4e", 0.427, 0.692, 0.2565], ["H", "4e", 0.15, 0.2178, 0.5498], ["H", "4e", 0.1633, 0.7456, 0.651], ["H", "4e", 0.3, 0.2253, 0.8842], ["H", "4e", 0.338, 0.6971, 1.0014], ["C", "4e", 0.1067, 0.5711, 0.4241], ["C", "4e", 0.1794, 0.0766, 0.0344], ["C", "4e", 0.2987, 0.0854, 0.9759], ["C", "4e", 0.3729, 0.1983, 0.0969], ["O", "4e", 0.079, 0.0517, 0.8088], ["O", "4e", 0.0812, 0.6922, 0.9544], ["O", "4e", 0.1761, 0.5557, 0.671], ["O", "4e", 0.3325, 0.6673, 0.4233], ["O", "4e", 0.3659, 0.0524, 0.6194], ["O", "4e", 0.4332, 0.0416, 0.1697]], "relaxed_in": "r²SCAN+rVV10", "starting_structure": "a measured one from the Crystallography Open Database"}, "ground_state": {"method": "r²SCAN+rVV10", "program": "dft", "energy_above_hull_meV_per_atom": 128, "magnetic_order": "none"}, "notes_on_the_results": {"on_the_method": {"known_error": "We have no test on bands as narrow as its electrons' and holes', whose masses depend strongly on the functional, and whose real carriers often hop as small polarons."}}, "run_times": {"this_property": ["r²SCAN+rVV10 single point with band energies, 6 runs (64 atoms, 24 k-points): from 10 s (bands at 35 k-points) to 93 s (bands at 320 k-points) on 16 vCPUs, summing to 4.8 min.", "BoltzTraP2, band interpolation and Boltzmann transport (64 atoms, 8 bands, 525 irreducible k-points): 12 s on 4 vCPUs (AMD EPYC).", "Together these used 77 vCPU-minutes."]}}